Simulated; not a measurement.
{"material": "HfPt", "space_group": "Cmcm (63)", "method": "Plane-wave PAW DFT in our DFT code, on a perfect, fully ordered crystal, which may really be disordered, or stable only at another pressure or temperature. The main method, r²SCAN, relaxed it at 0 K within its space group, and searched its primitive cell for a lower electronic or magnetic state. Its Fermi surface is in r²SCAN, PBEsol, LAK (the meta-GGA of Lebeda, Aschebrock and Kümmel), HSE06 and r²SCAN with spin–orbit coupling, all from that structure and any moments, with no further search. Spin–orbit coupling is left out unless it's named. The interpolated bands were cut into sheets at a row of energies, for a thermal mean at 295 K, and Chambers's formula was summed over the electrons' semiclassical orbits on them, without magnetic breakdown. Except in any section on phonons, the scattering isn't calculated. Every state is assumed to have either the same mean free path λ or the same relaxation time, whose size then cancels from the weak-field Hall coefficient.", "definitions": "The Hall tensor R is that of E = (R B) × J, and is negative for electrons. Its mean is a third of its trace. The Hall density is 1/|eR|, from that mean, and counts the carriers only for a single round pocket. ρλ is the resistivity times an equal path, and its mean is that of the mean conductivity. The Hall mobility is the size of the mean R over the mean resistivity, so in an anisotropic metal it mixes directions. It's left out where the anisotropy is extreme, or puts it above the mobility for every choice of axes. The ballistic conductance is per area of the named plane. x lies along a, y in the plane of a and b, and z at right angles to both.", "tests": "Our tests, as shares of a Hall tensor's largest component (or of 0.5e-10 m³/C, if that is more), for assumed scattering: in the main method, finer meshes and sheets moved about 4,000 metals' tensors at 0 K by a median 0.3%, about one in 100 by over 10%, and the worst by 56%. Our own sum over the triangles stands in for the orbits where the usual sheets failed, where ρλ differs over tenfold between directions, or where the tensors at 0 and 295 K lie very far apart. In PBEsol, VASP with BoltzTraP2 repeated 131 cells of up to 8 atoms within a median 2.5% for equal paths and 5% for equal times, though a tenth were over about 20% off, and the worst 73%. The finer settings moved the mean transverse magnetoresistance at 100 T nm by a median 0.3% of itself and up to 20%, where it's over 0.001%. HSE06's k-mesh is twice as coarse as the others', and neither it nor the phonons' meshes were tested.", "lab_check": "Our Hall coefficients missed their lab check, which was fixed beforehand for equal paths. In 15 nonmagnetic compounds at room temperature, two of them silicides and none an aluminide, the main method's differed from the measured ones by a median 59%, with one sign wrong, and 5 of 14 elements' signs were wrong too. For equal times the compounds' differed by 57%, with no sign wrong. With the phonons' own scattering they differed by 39%, with no sign wrong, in the 14 that gave a value. Most of the measurements are of films or were read off figures, and three doubtful ones were left out. Other studies of three of our worst misses, which we looked for only afterwards, differ from those used by up to tenfold and lie nearer to ours, so these figures may overstate our errors up to twofold.", "series": ["The Hf–Pt system: Hall coefficients", "Crystals in Cmcm with 2 Pt and 2 X in the primitive cell: Hall coefficients", "Crystals in Cmcm with 2 Hf and 2 X in the primitive cell: Hall coefficients"], "doubts": ["Some of these results are doubtful; see the notes after them."], "with_the_phonons'_scattering": {"method": "The linearised Boltzmann equation was solved at 295 K, at each functional's own 0 K lattice and without spin–orbit coupling, with harmonic phonons and their couplings from density-functional perturbation theory. It leaves out thermal expansion, anharmonicity, defects and all other scattering. The mean free path is ρλ over the resistivity, averaged over three axes.", "by_method": {"r²SCAN": {"Hall_coefficient_1e-10_m3_C": {"field along a": -5.09, "field along b": -4.39, "field along c": -3.71, "mean": -4.4}, "resistivity_uohm_cm": {"along a": 13.4, "along b": 27.5, "along c": 22.2, "mean": 19.2}, "mean_free_path_nm": 8.79, "Hall_mobility_cm2_V_s": 23.0, "cell_lengths_A": [3.381, 10.319, 4.278]}, "RPBE": {"Hall_coefficient_1e-10_m3_C": {"field along a": -4.44, "field along b": -4.03, "field along c": -3.23, "mean": -3.9}, "resistivity_uohm_cm": {"along a": 16.1, "along b": 27.8, "along c": 24.3, "mean": 21.5}, "mean_free_path_nm": 7.74, "Hall_mobility_cm2_V_s": 18.0, "cell_lengths_A": [3.426, 10.422, 4.338]}}, "no_result": {"PBEsol": "Its harmonic phonons have imaginary modes, of up to 2.4i meV, beside which the scattering has no converged value."}, "the_resistivity's_lab_check": "This method missed its lab check. At room temperature the main method differed from the measured phonon-limited resistivities of 10 compounds by a factor of 1.6 on average (7 too low). Studies of one compound can differ by 70%. It differed from 16 less certain values, most of which include defects' resistance, by a factor of 1.9 on average (15 too low)."}, "Hall_coefficient_at_295_K_for_assumed_scattering_1e-10_m3_C": {"r²SCAN": {"equal_mean_free_paths": {"field along a": -2.9, "field along b": -1.19, "field along c": -0.015, "mean": -1.37}, "equal_relaxation_times": {"field along a": -7.23, "field along b": -2.13, "field along c": -2.87, "mean": -4.08}}, "PBEsol": {"equal_mean_free_paths": {"field along a": -2.43, "field along b": -1.15, "field along c": -0.322, "mean": -1.3}, "equal_relaxation_times": {"field along a": -6.41, "field along b": -2.15, "field along c": -2.44, "mean": -3.67}}, "LAK": {"equal_mean_free_paths": {"field along a": -1.4, "field along b": -0.481, "field along c": -0.152, "mean": -0.677}, "equal_relaxation_times": {"field along a": -6.44, "field along b": -1.92, "field along c": -3.14, "mean": -3.83}}, "HSE06": {"equal_mean_free_paths": {"field along a": -1.92, "field along b": 0.611, "field along c": -1.07, "mean": -0.793}, "equal_relaxation_times": {"field along a": -6.72, "field along b": -1.33, "field along c": -4.37, "mean": -4.14}}, "r²SCAN with spin–orbit coupling": {"equal_mean_free_paths": {"field along a": -3.13, "field along b": -0.352, "field along c": 1.06, "mean": -0.806}, "equal_relaxation_times": {"field along a": -8.36, "field along b": -1.59, "field along c": -1.96, "mean": -3.97}}}, "its_mean_for_equal_paths": {"sign": "All 5 methods with a value have it negative, though they share that assumption.", "range_across_methods_1e-10_m3_C": 0.693, "as_percent_of_their_mean_size": 70.0}, "from_that_mean": {"r²SCAN": {"sign": "as of electrons", "Hall_density_1e22_per_cm3": 4.56, "Hall_density_per_atom": 0.851, "Hall_mobility_for_each_nm_of_path_cm2_V_s": 0.795}, "PBEsol": {"sign": "as of electrons", "Hall_density_1e22_per_cm3": 4.8, "Hall_density_per_atom": 0.896, "Hall_mobility_for_each_nm_of_path_cm2_V_s": 0.776}, "LAK": {"sign": "as of electrons", "Hall_density_1e22_per_cm3": 9.22, "Hall_density_per_atom": 1.72, "Hall_mobility_for_each_nm_of_path_cm2_V_s": 0.398}, "HSE06": {"sign": "as of electrons", "Hall_density_1e22_per_cm3": 7.87, "Hall_density_per_atom": 1.47, "Hall_mobility_for_each_nm_of_path_cm2_V_s": 0.453}, "r²SCAN with spin–orbit coupling": {"sign": "as of electrons", "Hall_density_1e22_per_cm3": 7.75, "Hall_density_per_atom": 1.45, "Hall_mobility_for_each_nm_of_path_cm2_V_s": 0.452}}, "by_band_in_r²SCAN_for_equal_paths": {"about": "The bands near the Fermi level, upwards in energy, but for those with next to no part. Two that a screw axis sticks together on a face of the zone count as one.", "bands": [{"percent_of_the_conductivity": 43.2, "part_of_the_mean_Hall_coefficient_1e-10_m3_C": 0.721}, {"percent_of_the_conductivity": 56.8, "part_of_the_mean_Hall_coefficient_1e-10_m3_C": -2.09}]}, "magnetoresistance": {"about": "The rise of the resistivity in a field, in % and to no finer than 0.001, for equal paths. It depends only on the field times the path. A mean is over fields and currents along x, y and z. These values have no lab check.", "transverse_mean": {"r²SCAN": {"100 T nm": 1.4, "1000 T nm": 38.0}, "PBEsol": {"100 T nm": 1.4, "1000 T nm": 38.0}, "LAK": {"100 T nm": 1.3, "1000 T nm": 38.0}, "HSE06": {"100 T nm": 1.2, "1000 T nm": 37.0}, "r²SCAN with spin–orbit coupling": {"100 T nm": 1.2, "1000 T nm": 38.0}}, "longitudinal_mean": {"r²SCAN": {"100 T nm": 0.67, "1000 T nm": 14.0}, "PBEsol": {"100 T nm": 0.68, "1000 T nm": 15.0}, "LAK": {"100 T nm": 0.66, "1000 T nm": 15.0}, "HSE06": {"100 T nm": 0.64, "1000 T nm": 15.0}, "r²SCAN with spin–orbit coupling": {"100 T nm": 0.5, "1000 T nm": 14.0}}, "in_r²SCAN_at_100_T_nm": {"field along x": {"current along x": 0.46, "current along y": 1.4, "current along z": 1.6}, "field along y": {"current along x": 1.0, "current along y": 0.83, "current along z": 1.7}, "field along z": {"current along x": 0.73, "current along y": 1.9, "current along z": 0.72}}}, "Fermi_surface": {"r²SCAN": {"rho_lambda_1e-16_ohm_m2": {"along a": 13.0, "along b": 20.7, "along c": 20.5, "mean": 17.2}, "mean_speed_1e5_m_s": 5.79, "ballistic_conductance_1e15_S_m2": {"(001)": 0.367, "(100)": 0.501, "(010)": 0.387, "(110)": 0.495, "(101)": 0.491, "(011)": 0.372, "(111)": 0.484}}, "PBEsol": {"rho_lambda_1e-16_ohm_m2": {"along a": 13.3, "along b": 18.7, "along c": 19.9, "mean": 16.8}, "mean_speed_1e5_m_s": 5.47, "ballistic_conductance_1e15_S_m2": {"(001)": 0.378, "(100)": 0.496, "(010)": 0.416, "(110)": 0.495, "(101)": 0.493, "(011)": 0.386, "(111)": 0.486}}, "LAK": {"rho_lambda_1e-16_ohm_m2": {"along a": 13.0, "along b": 20.1, "along c": 20.1, "mean": 17.0}, "mean_speed_1e5_m_s": 5.72, "ballistic_conductance_1e15_S_m2": {"(001)": 0.369, "(100)": 0.5, "(010)": 0.39, "(110)": 0.496, "(101)": 0.492, "(011)": 0.379, "(111)": 0.486}}, "HSE06": {"rho_lambda_1e-16_ohm_m2": {"along a": 13.2, "along b": 20.7, "along c": 21.3, "mean": 17.5}, "mean_speed_1e5_m_s": 6.38, "ballistic_conductance_1e15_S_m2": {"(001)": 0.351, "(100)": 0.494, "(010)": 0.379, "(110)": 0.487, "(101)": 0.479, "(011)": 0.364, "(111)": 0.473}}, "r²SCAN with spin–orbit coupling": {"rho_lambda_1e-16_ohm_m2": {"along a": 12.8, "along b": 23.6, "along c": 21.0, "mean": 17.8}, "mean_speed_1e5_m_s": 5.42, "ballistic_conductance_1e15_S_m2": {"(001)": 0.356, "(100)": 0.5, "(010)": 0.352, "(110)": 0.491, "(101)": 0.485, "(011)": 0.356, "(111)": 0.476}}}, "at_0_K": {"Hall_coefficient_1e-10_m3_C": {"r²SCAN": {"equal_mean_free_paths": {"field along a": -2.98, "field along b": -1.56, "field along c": -0.01, "mean": -1.52}, "equal_relaxation_times": {"field along a": -7.47, "field along b": -2.28, "field along c": -2.87, "mean": -4.21}}}, "largest_change_of_a_component_with_finer_meshes_and_sheets_in_r²SCAN": {"equal_mean_free_paths": {"1e-10_m3_C": 0.003, "percent_of_the_largest_component": 0.1}, "equal_relaxation_times": {"1e-10_m3_C": 0.01, "percent_of_the_largest_component": 0.1}}}, "copper_calculated_likewise": {"Hall_coefficient_at_295_K_1e-10_m3_C": {"with_the_phonons'_scattering": {"r²SCAN": -0.399, "PBEsol": -0.389, "RPBE": -0.477}, "equal_mean_free_paths": {"r²SCAN": -0.357, "PBEsol": -0.358, "LAK": -0.35, "HSE06": -0.375}, "equal_relaxation_times": {"r²SCAN": -0.452, "PBEsol": -0.453, "LAK": -0.444, "HSE06": -0.472}}, "transverse_magnetoresistance_at_100_T_nm_percent": {"r²SCAN": 0.027, "PBEsol": 0.027, "LAK": 0.027, "HSE06": 0.028}}, "structure_in_r²SCAN": {"conventional_cell": {"lengths_A": [3.3809, 10.3195, 4.278], "angles_deg": [90.0, 90.0, 90.0]}, "primitive_vectors_A": [[1.6905, -5.1597, 0.0], [1.6905, 5.1597, 0.0], [0.0, 0.0, 4.278]], "fractional_sites": [["Hf", 0.8579, 0.1421, 0.25], ["Hf", 0.1421, 0.8579, 0.75], ["Pt", 0.5926, 0.4074, 0.25], ["Pt", 0.4074, 0.5926, 0.75]]}, "notes_on_the_results": {"doubts": ["Its lattice has imaginary harmonic phonons at 295 K in PBEsol, of up to 2.4i meV. Whether the real crystal keeps this structure wasn't calculated."]}, "run_times": ["r²SCAN relaxation of the crystal, with a search for lower electronic states, in our DFT code (4 atoms): 257 s on 32 vCPUs (AMD EPYC 9755).", "r²SCAN Fermi sheets at 295 K, with their orbits in a magnetic field, in our DFT code (4 atoms): 130 s on 16 vCPUs (Intel Xeon).", "r²SCAN Fermi sheets at 0 K, with their orbits in a magnetic field, in our DFT code, 2 runs (4 atoms): 61 to 91 s each on 16 vCPUs (Intel Xeon).", "PBEsol Fermi sheets at 295 K, with their orbits in a magnetic field, in our DFT code (4 atoms): 144 s on 16 vCPUs (AMD EPYC 9755).", "LAK Fermi sheets at 295 K, with their orbits in a magnetic field, in our DFT code (4 atoms): 98 s on 16 vCPUs (Intel Xeon).", "HSE06 Fermi sheets at 295 K, with their orbits in a magnetic field, in our DFT code (4 atoms): 129 s on 16 vCPUs (Intel Xeon).", "r²SCAN with spin–orbit coupling Fermi sheets at 295 K, with their orbits in a magnetic field, in our DFT code (4 atoms): 251 s on 16 vCPUs (Intel Xeon).", "r²SCAN phonons and their Hall coefficient, in our DFT code (4 atoms): 1,708 s on 32 vCPUs (AMD EPYC).", "PBEsol relaxation of the crystal, with a search for lower electronic states, in our DFT code (4 atoms): 112 s on 32 vCPUs (AMD EPYC 9755).", "PBEsol phonons and their Hall coefficient, in our DFT code (4 atoms): 1,220 s on 32 vCPUs (AMD EPYC).", "RPBE relaxation of the crystal, with a search for lower electronic states, in our DFT code (4 atoms): 148 s on 32 vCPUs (Intel Xeon).", "RPBE phonons and their Hall coefficient, in our DFT code (4 atoms): 1,347 s on 32 vCPUs (Intel Xeon)."]}